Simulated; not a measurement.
{"formula": "Sr2SiO4", "space_group": "P2_1/c", "property": "Seebeck coefficient against doping and temperature", "of": {"carriers": "electrons"}, "method": {"name": "Boltzmann equation at a constant relaxation time, on r²SCAN's bands with spin–orbit coupling", "program": "The DFT code and BoltzTraP2 26.3.1", "known_error": "In our only tests with gaps over 1 eV in r²SCAN, on three oxides and TiCoSb, whose gaps reach 2.2 eV, it fell short of all 14 measured coefficients, typically by a third. Our checks add no k-points between the lines that a note describes, so a value can occasionally be off by several times what they show, above all where many bands cross near an edge, as in a supercell."}, "notes": ["Each mass is that of one parabolic band with as many electrons and the same conductivity or Seebeck coefficient.", "The values without an axis are for grains of all orientations side by side. In so low a symmetry the axes are the conductivity's principal ones, which are found anew at each doping and temperature.", "While one sign of carrier conducts, the coefficient depends on how the relaxation time changes with energy, and not on its length. The second set of values has scattering in proportion to the density of states, which in doped crystals missed measurements by more, nearly always falling short, and sometimes had the wrong sign.", "The highest power factor is sought among the dopings of 10¹⁷ to 10²¹ per cm³ that give the coefficient the carriers' own sign, and leave the Fermi level within 0.5 eV of the gap.", "Doping only moves the Fermi level in the static crystal's bands, which is crude at 10²¹ per cm³. Phonon drag and polarons are left out, and whether the crystal can be so doped or so heated isn't calculated.", "The remaining notes are on the crystal's structure and ground state.", "The gap in r²SCAN is typically 20 to 30% too narrow, by our tests."], "structure": {"cell": {"a": 5.672, "b": 7.089, "c": 11.007, "beta": 117.84}, "sites": [["Sr", "4e", 0.0296, 0.0004, 0.3026], ["Sr", "4e", 0.3135, 0.1579, 0.0767], ["Si", "4e", 0.3394, 0.7212, 0.0812], ["O", "4e", 0.155, 0.6773, 0.6411], ["O", "4e", 0.2428, 0.6817, 0.4291], ["O", "4e", 0.2908, 0.0042, 0.5699], ["O", "4e", 0.3459, 0.2307, 0.8222]], "relaxed_in": "r²SCAN", "starting_structure": "a calculated one from the Materials Project"}, "values": {"net_doping_per_cm3": [1e+18, 1e+19, 1e+20, 1e+21], "seebeck_coefficient_microvolt_per_K": {"300 K": [-389, -199, -62, null], "600 K": [-479, -284, -114, null], "900 K": [-533, -336, -154, null]}, "seebeck_coefficient_with_scattering_by_density_of_states_microvolt_per_K": {"300 K": [-344, -159, -38, null], "600 K": [-431, -237, -76, null], "900 K": [-481, -286, -109, null]}, "seebeck_coefficient_by_axis_microvolt_per_K": {"best conducting": {"300 K": [-389, null, -62, null], "600 K": [-480, -285, -115, null], "900 K": [-535, -338, -157, null]}, "second": {"300 K": [null, -199, -61, null], "600 K": [-479, -284, -113, null], "900 K": [-532, -335, -154, null]}, "third": {"300 K": [-388, -199, -61, null], "600 K": [-478, -283, -113, null], "900 K": [-531, -335, -153, null]}}, "conductivity_over_relaxation_time_1e18_per_ohm_m_s": {"300 K": [0.062, 0.62, 5.8, null], "600 K": [0.06, 0.6, 5.7, null], "900 K": [0.058, 0.58, 5.5, null]}, "conductivity_over_relaxation_time_by_axis_1e18_per_ohm_m_s": {"best conducting": {"300 K": [0.068, null, 6.4, null], "600 K": [0.066, 0.66, 6.3, null], "900 K": [0.064, 0.63, 6.1, null]}, "second": {"300 K": [null, 0.62, 5.8, null], "600 K": [0.06, 0.6, 5.7, null], "900 K": [0.058, 0.57, 5.5, null]}, "third": {"300 K": [0.057, 0.56, 5.3, null], "600 K": [0.055, 0.54, 5.1, null], "900 K": [0.052, 0.52, 5.0, null]}}, "fermi_level_above_the_conduction_band_bottom_eV": {"300 K": [-0.05, 0.02, 0.17, null], "600 K": [-0.16, -0.03, 0.15, null], "900 K": [-0.29, -0.1, 0.13, null]}, "conductivity_mass_in_electron_masses": {"300 K": [0.45, 0.46, 0.48, null], "600 K": [0.47, 0.47, 0.49, null], "900 K": [0.49, 0.49, 0.51, null]}, "seebeck_mass_in_electron_masses": {"300 K": [0.44, 0.44, 0.45, null], "600 K": [0.45, 0.45, 0.45, null], "900 K": [0.45, 0.45, 0.46, null]}, "highest_power_factor_over_relaxation_time_1e10_W_per_m_K2_s": {"300 K": 2.7, "600 K": 7.5, "900 K": 13}, "doping_at_that_power_factor_per_cm3": {"300 K": 3e+19, "600 K": 7e+19, "900 K": 1e+20}, "seebeck_coefficient_at_that_power_factor_microvolt_per_K": {"300 K": -131, "600 K": -136, "900 K": -139}, "gap_of_these_bands_eV": 5.4}, "ground_state": {"method": "r²SCAN", "program": "dft", "energy_above_hull_meV_per_atom": 0, "magnetic_order": "none"}, "notes_on_the_results": {"notes": ["The bands have a gap of 5.40 eV, against a gap of 5.40 eV without spin–orbit coupling.", "Within 0.3 eV of their bottom, the conduction bands have minima at Γ (one valley).", "The sums count the calculated bands' states within 1.2 eV of the band edges, with BoltzTraP2's limit on the Fermi function's argument (fd._FD_XMAX) set to 60. For the second set, our script finds the mean squared velocity at each energy in bins of 0.005 meV, on up to eight randomly shifted k-meshes.", "BoltzTraP2 interpolated the bands from 425 k-points that symmetry leaves distinct, and misses further points near the edges by about 1 meV. The crystal's lattice planes lie up to 9.7 Å apart, so each k-point near a band edge was put on a line of 12 across the zone, at right angles to those planes. As a check, the sums were repeated with lines of half as many, and with a Fourier series that is smoother from one line to the next, each time with other random shifts. That changes the given tables of Seebeck coefficients and conductivities by 5% or less, with a coefficient's size taken as at least 86 μV/K and at most 500. Any that it changes by over 5%, or doesn't give, is null, as is an axis's coefficient wherever its conductivity is. So is any mass or power factor that rests on one, or itself changes by over 10%, or whose best doping isn't settled.", "A Seebeck coefficient is also null where the Fermi level would lie over 0.5 eV beyond the gap, which wasn't calculated."]}, "run_times": {"this_property": ["r²SCAN+SOC single point with band energies, 5 runs (28 atoms, 24 k-points): from 40 s (bands at 33 k-points) to 3.8 min (bands at 144 k-points) on 16 vCPUs, summing to 9.1 min.", "BoltzTraP2, band interpolation and Boltzmann transport, 3 runs (28 atoms, 22 bands): from 26 s (275 irreducible k-points) to 29 s (425 irreducible k-points) on 4 vCPUs (AMD EPYC), summing to 82 s.", "BoltzTraP2, band interpolation and search for valleys (28 atoms, 22 bands, 143 irreducible k-points): 3 s on 4 vCPUs (AMD EPYC).", "Together these used 2.5 vCPU-hours."]}}